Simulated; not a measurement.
{"formula": "LaMgAg2", "space_group": "Amm2", "property": "electric field gradients and quadrupole couplings", "method": {"name": "r²SCAN", "program": "dft", "known_error": "In our tests on 74 crystals, 83 quadrupole couplings of various elements lay typically 10% from the measured ones, and within 25% four times in five, though small ones can be far off."}, "notes": ["The gradients are for atoms at rest. Vzz is the tensor's principal value of largest size. A coupling is the size of eQVzz/h, for the isotope's tabulated quadrupole moment Q (Stone, IAEA, INDC(NDS)-0833, 2021). A site's number counts its element's sites in the structure's order."], "caution": "Some of these results are doubtful; see the notes after them.", "values": {"sites": {"Mg": {"Vzz_1e21_V_per_m2": 0.55, "asymmetry": 0.58, "isotope": "25Mg", "quadrupole_coupling_size_MHz": 2.65, "highest_NQR_line_MHz": 0.752}, "La": {"Vzz_1e21_V_per_m2": -1.97, "asymmetry": 0.51, "Vzz_axis": "along a", "isotope": "139La", "quadrupole_coupling_size_MHz": 9.84, "highest_NQR_line_MHz": 2.05}, "Ag1": {"Vzz_1e21_V_per_m2": 7.78, "asymmetry": 0.76}, "Ag2": {"Vzz_1e21_V_per_m2": 7.62, "asymmetry": 0.98}}}, "structure": {"cell": {"a": 4.587, "b": 3.917, "c": 11.054}, "sites": [["Mg", "2a", 0, 0, 0], ["La", "2b", 0.5, 0, 0.2868], ["Ag", "2a", 0, 0, 0.7054], ["Ag", "2b", 0.5, 0, 0.5589]], "relaxed_in": "r²SCAN", "starting_structure": "a guess, made by putting other elements into a known structure and scaling its cell"}, "ground_state": {"method": "r²SCAN", "program": "dft", "energy_above_hull_meV_per_atom": 124, "magnetic_order": "none"}, "notes_on_the_results": {"notes": ["At Mg, Ag1 and Ag2, a coarser mesh of k-points may change the gradient by up to a quarter, or by 0.04 × 10²¹ V/m² where it is small.", "Where the asymmetry is near 1, Vzz's sign and axis say little.", "The remaining notes are on the crystal's structure and ground state.", "Another structure of this formula, one built by analogy with a form of LaMgCu₂, in space group P6_3/mmc, lies 124 meV per atom below the crystal."]}, "run_times": {"this_property": ["r²SCAN single point with electric field gradients, 2 runs (4 atoms): 26 s (3,900 k-points) and 76 s (10,200 k-points) on 16 vCPUs (Intel Xeon)."]}}